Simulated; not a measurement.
{"formula": "TaMo3", "space_group": "Imma", "property": "orbital make-up of the electronic states", "method": {"name": "r²SCAN, with Löwdin's projections of the states", "program": "our DFT code", "known_error": "In our tests on 61 crystals, our DFT code and VASP agreed within 0.05 eV on a centre and 1 point on a share nine times in ten, but another choice of orbitals often changes a share by 10 to 60% of itself, and typically moves a centre by 0.1 eV, or by 0.3 for an early metal's d and 0.7 for a metal's p."}, "notes": ["Our DFT code projects the states on free atoms' orbitals, made orthogonal by Löwdin's method, and our own script averages over energy, so counts and shares are approximate.", "A shell's centre is the mean energy of the middle 80% of its filled states, over all its element's atoms, and its marks are the means around their 10% and 90% points. Its count includes its share of the bonds, so a formally empty shell has one too.", "Energies are from the Fermi level, and states are counted down to −17 eV. A shell may have gaps between its marks, so its centre is a mean and needn't be a level. Weight in a distant band can pull a mark far out, and the centre too.", "Densities of states are of both spins, and are converged to about 5%, except beside narrow peaks and in dips. Those at the Fermi level are averaged over about 0.1 eV, so beside a steep edge they take in its tail.", "The rest of the states lies in shells that aren't named, such as most elements' outer s, or in no orbital, as between the atoms. Most metals' empty p shells aren't projected on, so their neighbours' counts and shares take in part of that weight.", "These states are calculated without spin–orbit coupling, which would split Ta 5d."], "values": {"filled_shells": {"Ta 5d": {"electrons_per_atom": 3.9, "centre_eV": -2.44, "lower_mark_eV": -4.3, "upper_mark_eV": -0.9}, "Mo 4d": {"electrons_per_atom": 5.2, "centre_eV": -2.6, "lower_mark_eV": -4.5, "upper_mark_eV": -0.9}}, "states_at_the_fermi_level_per_eV_per_atom": 0.4, "mean_states_per_eV_per_atom_in_ranges_from_the_fermi_level": {"−1.5 to 0 eV": 0.96, "−0.3 to 0 eV": 0.41, "0 to 0.3 eV": 0.43, "0 to 1.5 eV": 0.68}, "shares_at_the_fermi_level_percent": {"Mo 4d": 64, "Ta 5d": 17, "the rest": 20}, "states_at_the_fermi_level_per_eV_per_atom_of_its_element": {"Ta 5d": 0.27, "Mo 4d": 0.34}}, "structure": {"cell": {"a": 3.18, "b": 4.5, "c": 18.056}, "sites": [["Ta", "4e", 0, 0.25, 0.0626], ["Mo", "4e", 0, 0.25, 0.3093], ["Mo", "4e", 0, 0.25, 0.5658], ["Mo", "4e", 0, 0.25, 0.8126]], "relaxed_in": "r²SCAN", "starting_structure": "a calculated one from the Alexandria database"}, "ground_state": {"method": "r²SCAN", "program": "our DFT code", "energy_above_hull_meV_per_atom": 1, "magnetic_order": "none"}, "notes_on_the_results": {"notes": ["Within 1.5 eV of the Fermi level the density of states, per eV and atom and averaged over about 0.1 eV, is highest (1.79) at −1.30 eV. Within 1.5 eV of the Fermi level it is lowest (0.40) at the Fermi level."]}, "run_times": {"this_property": ["Our DFT code, r²SCAN single point with density of states (8 atoms, 11×11×11 k-mesh, 21×21×21 k-mesh for the density of states): 39 s on 16 vCPUs (AMD EPYC)."]}}